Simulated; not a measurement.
{"formula": "Cr2Rh3Ir3", "space_group": "P-6m2", "property": "magnetic moments under pressure", "method": {"name": "r²SCAN, from cells of slightly less and more volume with the shape and atoms relaxed, at 0 K", "program": "dft", "known_error": "In our tests of r²SCAN on three strongly magnetic metals, the net moment's fall with pressure was within 12% of the measured one in two of them, but three times too small in YFe₂, and in 29 crystals whose d ln m/d ln V was 1 or more, another meta-GGA found no magnetic order in half, and typically differed by a factor of two in the rest."}, "notes": ["The values leave out spin–orbit coupling.", "The remaining notes are on the crystal's structure and ground state.", "r²SCAN puts the magnetic metals Cr, Fe and Co too low in energy beside many of their compounds, so one that has been made can seem unstable, most of all where that element is among its competing phases.", "r²SCAN can give a metal moments that are too large, or that the real one lacks, and can choose the wrong order."], "caution": "The crystal's structure or ground state is in some doubt; see the notes after the results.", "values": {"log_moment_slope_with_log_volume": 2.73, "hydrostatic_bulk_modulus_GPa": 266}, "structure": {"cell": {"a": 5.397, "c": 4.312}, "sites": [["Cr", "1a", 0, 0, 0], ["Cr", "1d", "1/3", "2/3", 0.5], ["Rh", "3j", 0.4992, 0.5008, 0], ["Ir", "3k", 0.8347, 0.1653, 0.5]], "relaxed_in": "r²SCAN", "starting_structure": "a calculated one from the Open Quantum Materials Database"}, "ground_state": {"method": "r²SCAN", "program": "dft", "energy_above_hull_meV_per_atom": 30, "magnetic_order": "ferrimagnetic", "kind_of_order_is_decided_in_this_method": false}, "notes_on_the_results": {"notes": ["With 2% less and more volume (steps of 0.02 in ln V), and the shape and atoms relaxed, in the same magnetic order, the pressure changes by +5.59 and −5.05 GPa, which is a bulk modulus of 266 GPa. Each 1% of volume changes a by 0.33% and c by 0.35%.", "The integral of the spin density's size, which is 0.79 μB per atom, changes by −5.57% when squeezed and by +5.37% when stretched, so d ln m/d ln V is 2.73. The net moment changes by −0.027 and +0.021 μB per formula unit.", "The remaining notes are on the crystal's structure and ground state.", "The magnetic order is undecided, since the lowest states are too close to rank with confidence.", "In its magnetic order, a distortion shifts atoms by up to 0.01 Å, which is averaged out in the structure that is given."]}, "run_times": {"this_property": ["r²SCAN relaxation in a fixed cell, 6 runs (32 atoms, 224 k-points, spin-polarised): from 3.0 min (2 steps) to 5.1 min (4 steps) on 16 vCPUs (AMD EPYC), summing to 25 min."]}}